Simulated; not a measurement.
{"subject": "A step of wet etching: the Hf–O bond of Hf(OH)₃–OHf(OH)₃, attacked in water by HO₂⁻, keeping its O–O bond, with 3 further water molecules", "context": "The cluster is a free molecule that stands for one site of HfO₂, with no lattice to hold it. A metal starts with at most four neighbours here, fewer than it has in many solids, and so may react far more easily than its film. Its levels include its uptake of water, which is taken to be fast, so they aren't like for like with a nonmetal's. It can take up only the case's own few waters, which it shares with any second metal, so it may still have too few. The etchant is met in the SC-1 clean. Clusters and etchants are crossed systematically, so this needn't be a workable etch, and one step's rate isn't a film's etch rate.", "cluster_smiles": "[OH][Hf]([OH])([OH])[O:2][Hf:1]([OH])([OH])[OH]", "etchant_smiles": "[O-:3]O", "numbered_atoms": "1 is the centre, 2 leaves it, and 3 or an atom like it attacks. Protons on N, O, S and halogens are free to move, so the names are of the starting forms.", "total_charge": -1, "method": {"search": "A learned potential (OrbMol-v2), with a correction for the solvent that we fitted to DFT, searched at random for the complexes, intermediates and saddles, with protons passing directly or by way of the other molecules. It kept only paths on which the named etchant breaks the named bond, though a water may bind the centre too, and which leave the cluster's other bonds whole. So an attack by another of the molecules, on another bond or on a capping group may be faster. It also left out structures with a further bridge to a metal, which can be much lower. Most of that search ran on a quicker network that we taught to copy the potential, which then refined the lowest. A second search tried more of the waters on each metal, and other ways of sharing them and their protons, at the minima and saddles of the likelier paths, and a third did so again at those that then seemed to decide the barrier. DFT converged those that seemed clearly lower, and ωB97M-V chose among them. B3LYP-D4 binds each of a metal's ligands about 10 kJ/mol more weakly than ωB97M-V. That, and its liking for H₃O⁺, were then allowed for in choosing those forms, the paths and the side wells. All structures are closed shells, so no path by way of radicals, or of the solid's own electrons and holes, was searched.", "structures_and_vibrations": "B3LYP-D4 in PySCF, in a C-PCM continuum of water with SMD's radii (but at least 2 Å for metals), then converged the lowest candidates, followed each saddle downhill to both its ends by relaxations in short steps, and gave the vibrations, by differences of its forces. Its basis is def2-SVP on H to F, and def2-TZVP on heavier atoms without the main groups' f functions, with diffuse functions on N, chalcogens and halogens. Every structure, vibration and energy here is from DFT or beyond. ", "energies": "Final energies are single points by PySCF, in the def2-TZVPD basis with density fitting, in SMD's continuum of water at 25 °C, with SMD18's radii for Br and I and at least 2 Å for each metal. Elements past Kr have def2's scalar-relativistic core potentials, and there is no other relativity, no spin–orbit coupling and no counterpoise correction. The second continuum is C-PCM, with 1.2 times the van der Waals radii (1.32 Å for H, and at least 2.4 Å for metals) and no surface tensions. The values in a vacuum are on the same structures. There most ions with two or more negative charges don't bind their last electrons, which only the basis holds in. CCSD(T) is a composite estimate of its basis limit in a vacuum, with ωB97M-V's solvation energy added: Hartree–Fock in quadruple zeta, MP2's correlation extrapolated from triple and quadruple zeta (both by PySCF), and Psi4's DLPNO-CCSD(T) less its local MP2 in triple zeta, with its normal cut-offs, but for a tight one on pairs and looser ones on triples. The bases are jun-cc-pV(n+d)Z for H, B to F and Al to Cl, cc-pwCVnZ for the d block, and aug-cc-pwCVnZ less its highest diffuse shell for the heavier p block, with core potentials from Cu on. The d block's outer cores and the heavier p block's d shells are correlated, and other cores are frozen. On 14 small reactions of ours, the local approximation was 0.014 eV (0.6% of their mean size) from canonical CCSD(T) on average, and at most 0.04 eV (3%), and bound every complex a little too weakly.", "charges_and_bond_orders": "Charges, Wiberg's bond orders (both in intrinsic atomic orbitals) and frontier levels are ωB97M-V's in SMD. Atoms are numbered by their lines in that point's own structure, and angles are in degrees.", "free_energies": "A free energy adds to each method's energy the zero-point and thermal terms of a rigid rotor and harmonic oscillator, with Grimme's free-rotor entropy for soft modes, at 1 mol/L. Each state is the lowest arrangement that was found for it, with no symmetry number or entropy of conformers, so values are for one bond. Changes of conformer and of hydrogen bonds, the moves of protons away from an intermediate's centre or within the reactants' and products' complexes, and a metal's uptake of water are all taken to be fast.", "barriers_and_rates": "The barrier is the largest rise in free energy along the path, from the separate reactants, their complex, or any intermediate that is reached before that rise's top. B3LYP-D4, with estimated thermal terms, judges which minima off the path are so reached. But where such a minimum seemed deep enough to raise the barrier, and its way in lay within about 30 kJ/mol of that top, ωB97M-V at 25 °C settles it for all methods. Every method's barrier is along the path that is lowest by ωB97M-V, which needn't be its own lowest. Rates are Eyring's, with no tunnelling or recrossing. The continuum is that of pure water at 25 °C at every temperature, which is a rough stand-in for a hot or concentrated bath, and its own entropy is counted in the energy. Bringing molecules together costs a gas's entropy here, so a barrier from the separate reactants probably grows too fast with temperature, by roughly 15 kJ/mol in 100 K, and these rates give no reliable activation energy."}, "known_errors": "These calculations missed their check against measurements, in every method. On 31 measured rates of molecules in water, ωB97M-V's barriers are 13 kJ/mol (17%) off on average, which is over a hundredfold in rate. It orders 49 of 53 clearly different pairs of molecules' rates rightly, but its differences are about as far off as the measured ones are large. Against 19 etch rates of Si, Ge and their compounds, each taken as one site's barrier, it's 27 kJ/mol (30%) off, and orders only 16 of 21 clear pairs rightly, so it doesn't predict selectivities. Its 22 activation energies are 30 kJ/mol (51%) too low on average. No molecule tested an oxidation, fluoride's attack on Si, or any bond of Si or Ge but Si–O, and nothing tested HfO₂, ZrO₂, a low-k film or any III–V compound but AlN. For metals, ωB97M-V's barriers are 15 kJ/mol (29%) too low on average for eight exchanges on dissolved Al and Ga. Against nine etch rates of metals' oxides they are 44 (54%) too low, and order only 8 of 14 clear pairs rightly. In our own tests, three new searches in place of the one, with an earlier and less thorough way of following them up, moved 102 barriers by 4 kJ/mol (6%) on average, 13 of them by over 10, and by at most 26. Converging and vibrating the structures again in a triple-zeta basis on every atom moved 21 smaller cases' barriers by 1.2 kJ/mol (1.4%) on average, and by at most 4. The forces leave out the grid's response. Adding it, on a finer grid, moved 34 structures' free energies by 0.3 kJ/mol on average (0.4% of a typical barrier), and by at most 3.", "separate_reactants": {"about": "The zero of every level is the cluster alone at 1 mol/L, and the etchant together with its waters at 1 mol/L, each in the continuum. Its metal has taken up no more water there, so the other levels include any that it then binds. The etchant's waters are arranged as in a further search, for forms with fewer hydrogen bonds, whose softer vibrations lower the free energy. ", "cluster": {"centre": "Hf6", "centre's_charge": 1.86, "centre's_neighbours": [{"atoms": "Hf6–O5", "group": "O(Hf), which leaves", "length_ang": 1.968, "bond_order": 0.92, "charge": -0.86, "hydrogen_bonds_accepted": 0}, {"atoms": "Hf6–O7", "group": "OH", "length_ang": 1.984, "bond_order": 0.88, "charge": -0.87, "hydrogen_bonds_accepted": 0, "angle_from_the_leaving_atom": 113}, {"atoms": "Hf6–O8", "group": "OH", "length_ang": 2.009, "bond_order": 0.8, "charge": -0.87, "hydrogen_bonds_accepted": 1, "angle_from_the_leaving_atom": 103}, {"atoms": "Hf6–O9", "group": "OH", "length_ang": 1.998, "bond_order": 0.85, "charge": -0.88, "hydrogen_bonds_accepted": 0, "angle_from_the_leaving_atom": 109}], "highest_filled_eV": -10.87, "lowest_empty_eV": 0.514}, "etchant_with_its_waters": {"molecules": "HO₂⁻ + 3 H₂O", "highest_filled_eV": -8.871, "imaginary_modes_counted_as_real_per_cm": ["54i"]}}, "mechanism": "binding first: the metal takes a new group, beside its waters or in place of one, and the bond breaks afterwards", "lowest_path_found": [{"point": "the reactants' complex", "molecules": "Hf₂H₁₁O₁₀⁻ + H₂O₂", "free_energy_at_25_C_kJ_per_mol": {"ωB97M-V": -101.1, "PBE0-D3(BJ)": -73.8, "r²SCAN-D4": -92.3, "LC-ωPBE-D3(BJ)": -92.2, "ωB97M-V in C-PCM": -156.1}, "energy_without_thermal_terms_by_ωB97M-V_kJ_per_mol": -195.5, "centre": "Hf6", "centre's_charge": 1.77, "centre's_neighbours": [{"atoms": "Hf6–O5", "group": "OH(Hf), which leaves", "length_ang": 2.156, "bond_order": 0.49, "charge": -0.81, "hydrogen_bonds_accepted": 0}, {"atoms": "Hf6–O7", "group": "OH", "length_ang": 2.038, "bond_order": 0.72, "charge": -0.85, "hydrogen_bonds_accepted": 1, "angle_from_the_leaving_atom": 89}, {"atoms": "Hf6–O8", "group": "OH", "length_ang": 1.979, "bond_order": 0.93, "charge": -0.83, "hydrogen_bonds_accepted": 0, "angle_from_the_leaving_atom": 173}, {"atoms": "Hf6–O9", "group": "OH", "length_ang": 2.07, "bond_order": 0.68, "charge": -0.87, "hydrogen_bonds_accepted": 1, "angle_from_the_leaving_atom": 81}, {"atoms": "Hf6–O12", "group": "OH", "length_ang": 2.044, "bond_order": 0.73, "charge": -0.89, "hydrogen_bonds_accepted": 1, "angle_from_the_leaving_atom": 84}]}, {"point": "saddle 1", "what": "Between the two ends of its descents, Hf6–O10 forms.", "unstable_mode_per_cm": "63i", "that_mode_mostly_changes": ["Hf6–O10"], "free_energy_at_25_C_kJ_per_mol": {"ωB97M-V": -102.5, "PBE0-D3(BJ)": -76.0, "r²SCAN-D4": -93.9, "LC-ωPBE-D3(BJ)": -96.3, "ωB97M-V in C-PCM": -151.7}, "energy_without_thermal_terms_by_ωB97M-V_kJ_per_mol": -187.9, "note": "By ωB97M-V, with the thermal terms, it lies under a neighbouring minimum, and so is no barrier from that side.", "centre": "Hf6", "centre's_charge": 1.78, "centre's_neighbours": [{"atoms": "Hf6–O5", "group": "OH(Hf), which leaves", "length_ang": 2.163, "bond_order": 0.49, "charge": -0.82, "hydrogen_bonds_accepted": 0}, {"atoms": "Hf6–O7", "group": "OH", "length_ang": 2.064, "bond_order": 0.66, "charge": -0.85, "hydrogen_bonds_accepted": 1, "angle_from_the_leaving_atom": 84}, {"atoms": "Hf6–O8", "group": "OH", "length_ang": 2.006, "bond_order": 0.84, "charge": -0.88, "hydrogen_bonds_accepted": 0, "angle_from_the_leaving_atom": 95}, {"atoms": "Hf6–O9", "group": "OH", "length_ang": 2.074, "bond_order": 0.66, "charge": -0.88, "hydrogen_bonds_accepted": 1, "angle_from_the_leaving_atom": 82}, {"atoms": "Hf6–O10", "group": "OH(O)", "length_ang": 3.525, "bond_order": 0.03, "charge": -0.48, "hydrogen_bonds_accepted": 0, "angle_from_the_leaving_atom": 72}, {"atoms": "Hf6–O12", "group": "OH", "length_ang": 2.007, "bond_order": 0.86, "charge": -0.86, "hydrogen_bonds_accepted": 0, "angle_from_the_leaving_atom": 170}]}, {"point": "intermediate 1", "what": "an intermediate with the bond whole, and a new group other than water on the metal", "molecules": "Hf₂H₁₃O₁₂⁻", "free_energy_at_25_C_kJ_per_mol": {"ωB97M-V": -135.3, "PBE0-D3(BJ)": -104.6, "r²SCAN-D4": -128.5, "LC-ωPBE-D3(BJ)": -128.4, "ωB97M-V in C-PCM": -196.4}, "energy_without_thermal_terms_by_ωB97M-V_kJ_per_mol": -216.8, "centre": "Hf6", "centre's_charge": 1.71, "centre's_neighbours": [{"atoms": "Hf6–O5", "group": "OH(Hf), which leaves", "length_ang": 2.199, "bond_order": 0.45, "charge": -0.82, "hydrogen_bonds_accepted": 0}, {"atoms": "Hf6–O7", "group": "OH", "length_ang": 2.093, "bond_order": 0.63, "charge": -0.89, "hydrogen_bonds_accepted": 1, "angle_from_the_leaving_atom": 89}, {"atoms": "Hf6–O8", "group": "OH", "length_ang": 2.091, "bond_order": 0.63, "charge": -0.86, "hydrogen_bonds_accepted": 1, "angle_from_the_leaving_atom": 86}, {"atoms": "Hf6–O9", "group": "OH", "length_ang": 2.036, "bond_order": 0.8, "charge": -0.89, "hydrogen_bonds_accepted": 0, "angle_from_the_leaving_atom": 176}, {"atoms": "Hf6–O10", "group": "OH(O)", "length_ang": 2.35, "bond_order": 0.3, "charge": -0.43, "hydrogen_bonds_accepted": 0, "angle_from_the_leaving_atom": 83}, {"atoms": "Hf6–O12", "group": "OH", "length_ang": 2.025, "bond_order": 0.81, "charge": -0.89, "hydrogen_bonds_accepted": 0, "angle_from_the_leaving_atom": 89}]}, {"point": "saddle 2", "what": "Between the two ends of its descents, H23 moves from O10 to O14.", "unstable_mode_per_cm": "365i", "that_mode_mostly_changes": ["O14–H23", "O10–H23"], "free_energy_at_25_C_kJ_per_mol": {"ωB97M-V": -136.9, "PBE0-D3(BJ)": -107.4, "r²SCAN-D4": -132.1, "LC-ωPBE-D3(BJ)": -130.9, "ωB97M-V in C-PCM": -197.1}, "energy_without_thermal_terms_by_ωB97M-V_kJ_per_mol": -216.7, "note": "By ωB97M-V, with the thermal terms, it lies under a neighbouring minimum, and so is no barrier from that side.", "centre": "Hf6", "centre's_charge": 1.7, "centre's_neighbours": [{"atoms": "Hf6–O5", "group": "OH(Hf), which leaves", "length_ang": 2.198, "bond_order": 0.45, "charge": -0.82, "hydrogen_bonds_accepted": 0}, {"atoms": "Hf6–O7", "group": "OH", "length_ang": 2.097, "bond_order": 0.61, "charge": -0.86, "hydrogen_bonds_accepted": 1, "angle_from_the_leaving_atom": 86}, {"atoms": "Hf6–O8", "group": "OH", "length_ang": 2.037, "bond_order": 0.79, "charge": -0.89, "hydrogen_bonds_accepted": 0, "angle_from_the_leaving_atom": 177}, {"atoms": "Hf6–O9", "group": "OH", "length_ang": 2.033, "bond_order": 0.79, "charge": -0.89, "hydrogen_bonds_accepted": 0, "angle_from_the_leaving_atom": 88}, {"atoms": "Hf6–O10", "group": "OH(O)", "length_ang": 2.309, "bond_order": 0.34, "charge": -0.45, "hydrogen_bonds_accepted": 0, "angle_from_the_leaving_atom": 83}, {"atoms": "Hf6–O12", "group": "OH", "length_ang": 2.094, "bond_order": 0.63, "charge": -0.89, "hydrogen_bonds_accepted": 1, "angle_from_the_leaving_atom": 89}], "other_changing_bonds": [{"atoms": "O10–H23", "length_ang": 1.168, "bond_order": 0.45}, {"atoms": "O14–H23", "length_ang": 1.243, "bond_order": 0.38}]}, {"point": "intermediate 2", "what": "an intermediate with the bond whole, and a new group other than water on the metal", "molecules": "Hf₂H₁₃O₁₂⁻", "free_energy_at_25_C_kJ_per_mol": {"ωB97M-V": -141.4, "PBE0-D3(BJ)": -106.8, "r²SCAN-D4": -137.4, "LC-ωPBE-D3(BJ)": -131.1, "ωB97M-V in C-PCM": -197.0}, "energy_without_thermal_terms_by_ωB97M-V_kJ_per_mol": -229.7, "centre": "Hf6", "centre's_charge": 1.67, "centre's_neighbours": [{"atoms": "Hf6–O5", "group": "OH(Hf), which leaves", "length_ang": 2.208, "bond_order": 0.43, "charge": -0.83, "hydrogen_bonds_accepted": 0}, {"atoms": "Hf6–O7", "group": "OH", "length_ang": 2.145, "bond_order": 0.54, "charge": -0.87, "hydrogen_bonds_accepted": 1, "angle_from_the_leaving_atom": 84}, {"atoms": "Hf6–O8", "group": "OH", "length_ang": 2.05, "bond_order": 0.76, "charge": -0.91, "hydrogen_bonds_accepted": 0, "angle_from_the_leaving_atom": 173}, {"atoms": "Hf6–O9", "group": "OH", "length_ang": 2.076, "bond_order": 0.69, "charge": -0.93, "hydrogen_bonds_accepted": 0, "angle_from_the_leaving_atom": 90}, {"atoms": "Hf6–O10", "group": "OH(O)", "length_ang": 2.21, "bond_order": 0.37, "charge": -0.44, "hydrogen_bonds_accepted": 0, "angle_from_the_leaving_atom": 86}, {"atoms": "Hf6–O11", "group": "O(O)", "length_ang": 2.095, "bond_order": 0.58, "charge": -0.56, "hydrogen_bonds_accepted": 0, "angle_from_the_leaving_atom": 90}, {"atoms": "Hf6–O14", "group": "OH₂", "length_ang": 2.343, "bond_order": 0.3, "charge": -0.69, "hydrogen_bonds_accepted": 0, "angle_from_the_leaving_atom": 85}]}, {"point": "saddle 3", "what": "Between the two ends of its descents, Hf6–O10 goes from 2.21 to 2.12 Å and H26 moves from O10 to O13.", "unstable_mode_per_cm": "348i", "that_mode_mostly_changes": ["O13–H26", "O10–H26"], "free_energy_at_25_C_kJ_per_mol": {"ωB97M-V": -144.5, "PBE0-D3(BJ)": -111.4, "r²SCAN-D4": -143.0, "LC-ωPBE-D3(BJ)": -135.2, "ωB97M-V in C-PCM": -199.5}, "energy_without_thermal_terms_by_ωB97M-V_kJ_per_mol": -228.2, "note": "By ωB97M-V, with the thermal terms, it lies under a neighbouring minimum, and so is no barrier from that side.", "centre": "Hf6", "centre's_charge": 1.67, "centre's_neighbours": [{"atoms": "Hf6–O5", "group": "OH(Hf), which leaves", "length_ang": 2.213, "bond_order": 0.42, "charge": -0.83, "hydrogen_bonds_accepted": 0}, {"atoms": "Hf6–O7", "group": "OH", "length_ang": 2.149, "bond_order": 0.54, "charge": -0.87, "hydrogen_bonds_accepted": 1, "angle_from_the_leaving_atom": 84}, {"atoms": "Hf6–O8", "group": "OH", "length_ang": 2.052, "bond_order": 0.76, "charge": -0.91, "hydrogen_bonds_accepted": 0, "angle_from_the_leaving_atom": 173}, {"atoms": "Hf6–O9", "group": "OH", "length_ang": 2.08, "bond_order": 0.69, "charge": -0.94, "hydrogen_bonds_accepted": 0, "angle_from_the_leaving_atom": 90}, {"atoms": "Hf6–O10", "group": "OH(O)", "length_ang": 2.185, "bond_order": 0.41, "charge": -0.46, "hydrogen_bonds_accepted": 0, "angle_from_the_leaving_atom": 87}, {"atoms": "Hf6–O11", "group": "O(O)", "length_ang": 2.091, "bond_order": 0.59, "charge": -0.56, "hydrogen_bonds_accepted": 0, "angle_from_the_leaving_atom": 90}, {"atoms": "Hf6–O14", "group": "OH₂", "length_ang": 2.35, "bond_order": 0.3, "charge": -0.69, "hydrogen_bonds_accepted": 0, "angle_from_the_leaving_atom": 85}], "other_changing_bonds": [{"atoms": "O10–H26", "length_ang": 1.153, "bond_order": 0.47}, {"atoms": "O13–H26", "length_ang": 1.266, "bond_order": 0.36}]}, {"point": "intermediate 3", "what": "an intermediate with the bond whole, and a new group other than water on the metal", "molecules": "Hf₂H₁₃O₁₂⁻", "free_energy_at_25_C_kJ_per_mol": {"ωB97M-V": -145.5, "PBE0-D3(BJ)": -110.6, "r²SCAN-D4": -141.5, "LC-ωPBE-D3(BJ)": -133.4, "ωB97M-V in C-PCM": -195.3}, "energy_without_thermal_terms_by_ωB97M-V_kJ_per_mol": -238.4, "centre": "Hf6", "centre's_charge": 1.66, "centre's_neighbours": [{"atoms": "Hf6–O5", "group": "OH(Hf), which leaves", "length_ang": 2.18, "bond_order": 0.46, "charge": -0.82, "hydrogen_bonds_accepted": 0}, {"atoms": "Hf6–O7", "group": "OH", "length_ang": 2.066, "bond_order": 0.73, "charge": -0.92, "hydrogen_bonds_accepted": 0, "angle_from_the_leaving_atom": 94}, {"atoms": "Hf6–O8", "group": "OH", "length_ang": 2.049, "bond_order": 0.76, "charge": -0.91, "hydrogen_bonds_accepted": 0, "angle_from_the_leaving_atom": 161}, {"atoms": "Hf6–O9", "group": "OH₂", "length_ang": 2.301, "bond_order": 0.33, "charge": -0.74, "hydrogen_bonds_accepted": 0, "angle_from_the_leaving_atom": 79}, {"atoms": "Hf6–O10", "group": "O(O)", "length_ang": 2.105, "bond_order": 0.53, "charge": -0.54, "hydrogen_bonds_accepted": 1, "angle_from_the_leaving_atom": 90}, {"atoms": "Hf6–O11", "group": "O(O)", "length_ang": 2.066, "bond_order": 0.63, "charge": -0.58, "hydrogen_bonds_accepted": 0, "angle_from_the_leaving_atom": 96}, {"atoms": "Hf6–O14", "group": "OH₂", "length_ang": 2.376, "bond_order": 0.28, "charge": -0.7, "hydrogen_bonds_accepted": 0, "angle_from_the_leaving_atom": 81}]}, {"point": "saddle 4", "what": "Between the two ends of its descents, Hf6–O5 breaks.", "unstable_mode_per_cm": "99i", "that_mode_mostly_changes": ["O5–Hf6"], "free_energy_at_25_C_kJ_per_mol": {"ωB97M-V": -98.3, "PBE0-D3(BJ)": -73.9, "r²SCAN-D4": -100.7, "LC-ωPBE-D3(BJ)": -88.7, "ωB97M-V in C-PCM": -149.0}, "energy_without_thermal_terms_by_ωB97M-V_kJ_per_mol": -186.7, "centre": "Hf6", "centre's_charge": 1.7, "centre's_neighbours": [{"atoms": "Hf6–O5", "group": "OH(Hf), which leaves", "length_ang": 3.117, "bond_order": 0.07, "charge": -0.86, "hydrogen_bonds_accepted": 1}, {"atoms": "Hf6–O7", "group": "OH", "length_ang": 2.088, "bond_order": 0.63, "charge": -0.86, "hydrogen_bonds_accepted": 1, "angle_from_the_leaving_atom": 84}, {"atoms": "Hf6–O8", "group": "OH₂", "length_ang": 2.321, "bond_order": 0.31, "charge": -0.73, "hydrogen_bonds_accepted": 0, "angle_from_the_leaving_atom": 54}, {"atoms": "Hf6–O9", "group": "OH", "length_ang": 2.112, "bond_order": 0.58, "charge": -0.87, "hydrogen_bonds_accepted": 1, "angle_from_the_leaving_atom": 79}, {"atoms": "Hf6–O10", "group": "O(O)", "length_ang": 2.052, "bond_order": 0.66, "charge": -0.59, "hydrogen_bonds_accepted": 0, "angle_from_the_leaving_atom": 142}, {"atoms": "Hf6–O11", "group": "O(O)", "length_ang": 2.041, "bond_order": 0.69, "charge": -0.57, "hydrogen_bonds_accepted": 0, "angle_from_the_leaving_atom": 174}, {"atoms": "Hf6–O12", "group": "OH", "length_ang": 2.052, "bond_order": 0.73, "charge": -0.92, "hydrogen_bonds_accepted": 0, "angle_from_the_leaving_atom": 70}]}, {"point": "the products' complex", "molecules": "HfH₈O₆ + HfH₅O₆⁻", "free_energy_at_25_C_kJ_per_mol": {"ωB97M-V": -113.2, "PBE0-D3(BJ)": -88.5, "r²SCAN-D4": -113.6, "LC-ωPBE-D3(BJ)": -104.8, "ωB97M-V in C-PCM": -166.5}, "energy_without_thermal_terms_by_ωB97M-V_kJ_per_mol": -193.6, "centre": "Hf6", "centre's_charge": 1.73, "centre's_neighbours": [{"atoms": "Hf6–O5", "group": "OH₂(Hf), which leaves", "length_ang": 3.937, "bond_order": 0, "charge": -0.73, "hydrogen_bonds_accepted": 0}, {"atoms": "Hf6–O7", "group": "OH", "length_ang": 2.057, "bond_order": 0.73, "charge": -0.93, "hydrogen_bonds_accepted": 0}, {"atoms": "Hf6–O8", "group": "OH₂", "length_ang": 2.268, "bond_order": 0.35, "charge": -0.74, "hydrogen_bonds_accepted": 0}, {"atoms": "Hf6–O9", "group": "OH", "length_ang": 2.102, "bond_order": 0.6, "charge": -0.88, "hydrogen_bonds_accepted": 1}, {"atoms": "Hf6–O10", "group": "O(O)", "length_ang": 2.068, "bond_order": 0.62, "charge": -0.59, "hydrogen_bonds_accepted": 0}, {"atoms": "Hf6–O11", "group": "O(O)", "length_ang": 2.112, "bond_order": 0.51, "charge": -0.55, "hydrogen_bonds_accepted": 1}, {"atoms": "Hf6–O12", "group": "OH", "length_ang": 2.025, "bond_order": 0.81, "charge": -0.89, "hydrogen_bonds_accepted": 0}]}], "barrier": {"at_25_C_kJ_per_mol": {"ωB97M-V": 47.3, "PBE0-D3(BJ)": 36.7, "r²SCAN-D4": 40.8, "LC-ωPBE-D3(BJ)": 44.7, "ωB97M-V in C-PCM": 48.0}, "range_over_the_methods_kJ_per_mol": 11.3, "that_range_as_percent_of_ωB97M-V's_barrier": 24, "by_ωB97M-V_it_runs": "from intermediate 3 to saddle 4", "its_parts_by_ωB97M-V_kJ_per_mol": {"energy_in_a_vacuum": 33.5, "the_continuum": 18.2, "zero_point_energy": -3.3, "thermal_enthalpy": -1.8, "minus_T_times_entropy": 0.7}, "the_same_rise_by_the_structures'_B3LYP-D4_kJ_per_mol": 37.4}, "rates": [{"celsius": 25, "barrier_by_ωB97M-V_kJ_per_mol": 47.3, "log10_of_the_rate_per_second_with_1_mol_per_L_of_etchant": {"ωB97M-V": 4.5, "PBE0-D3(BJ)": 6.4, "r²SCAN-D4": 5.6, "LC-ωPBE-D3(BJ)": 5.0, "ωB97M-V in C-PCM": 4.4}}, {"celsius": 80, "barrier_by_ωB97M-V_kJ_per_mol": 47.6, "log10_of_the_rate_per_second_with_1_mol_per_L_of_etchant": {"ωB97M-V": 5.8, "PBE0-D3(BJ)": 7.4, "r²SCAN-D4": 6.8, "LC-ωPBE-D3(BJ)": 6.2, "ωB97M-V in C-PCM": 5.7}}], "ways_into_side_wells": [{"from": "intermediate 3", "to": "an intermediate with the bond whole, and a new group other than water on the metal", "point": "saddle 5", "what": "Between the two ends of its descents, Hf6–O11 goes from 2.10 to 2.33 Å, H19 moves from O14 to O11 and H22 moves from O5 to O14.", "unstable_mode_per_cm": "977i", "that_mode_mostly_changes": ["O14–H22", "O5–H22"], "free_energy_at_25_C_kJ_per_mol": {"ωB97M-V": -88.3, "PBE0-D3(BJ)": -70.1, "r²SCAN-D4": -98.6, "LC-ωPBE-D3(BJ)": -83.5, "ωB97M-V in C-PCM": -144.5}, "energy_without_thermal_terms_by_ωB97M-V_kJ_per_mol": -171.6, "centre": "Hf6", "centre's_charge": 1.74, "centre's_neighbours": [{"atoms": "Hf6–O5", "group": "OH(Hf), which leaves", "length_ang": 2.124, "bond_order": 0.56, "charge": -0.87, "hydrogen_bonds_accepted": 0}, {"atoms": "Hf6–O7", "group": "OH", "length_ang": 2.091, "bond_order": 0.62, "charge": -0.88, "hydrogen_bonds_accepted": 1, "angle_from_the_leaving_atom": 84}, {"atoms": "Hf6–O8", "group": "OH", "length_ang": 2.043, "bond_order": 0.78, "charge": -0.9, "hydrogen_bonds_accepted": 0, "angle_from_the_leaving_atom": 173}, {"atoms": "Hf6–O9", "group": "OH", "length_ang": 2.061, "bond_order": 0.68, "charge": -0.85, "hydrogen_bonds_accepted": 1, "angle_from_the_leaving_atom": 86}, {"atoms": "Hf6–O10", "group": "O(O)", "length_ang": 2.086, "bond_order": 0.6, "charge": -0.56, "hydrogen_bonds_accepted": 0, "angle_from_the_leaving_atom": 94}, {"atoms": "Hf6–O11", "group": "OH(O)", "length_ang": 2.262, "bond_order": 0.32, "charge": -0.45, "hydrogen_bonds_accepted": 0, "angle_from_the_leaving_atom": 85}], "other_changing_bonds": [{"atoms": "O5–H22", "length_ang": 1.172, "bond_order": 0.45}, {"atoms": "O11–H19", "length_ang": 1.088, "bond_order": 0.56}, {"atoms": "O14–H19", "length_ang": 1.391, "bond_order": 0.29}, {"atoms": "O14–H22", "length_ang": 1.268, "bond_order": 0.38}]}], "net_reaction": {"about": "That bond's reaction with the neutral reagent, between separate molecules in the continuum with no explicit water, each at 1 mol/L but for water, which is pure. Against eight measured equilibria, ωB97M-V's net reactions are 28 kJ/mol (109%) too favourable for the four in which HF replaces a borate's OH, and 6 (47%) off on average for the rest.", "smiles": "OO + [OH][Hf]([OH])([OH])[O][Hf]([OH])([OH])[OH] >> O[O][Hf]([OH])([OH])[OH] + [OH][Hf]([OH])([OH])[OH]", "free_energy_at_25_C_kJ_per_mol": {"ωB97M-V": 2.9, "PBE0-D3(BJ)": 7.6, "r²SCAN-D4": -0.2, "LC-ωPBE-D3(BJ)": 6.7, "CCSD(T)": 5.5, "ωB97M-V in C-PCM": -2.2}, "energy_without_thermal_terms_by_ωB97M-V_kJ_per_mol": 17.8}, "other_saddles_or_held_points": {"about": "These are the structures' own B3LYP-D4 energies, with no thermal terms, above the reactants' complex. None is on the paths above.", "list": [{"between": ["an intermediate with the bond whole, and a new group other than water on the metal", "an intermediate with the bond whole, and a new group other than water on the metal"], "is_a_saddle": true, "energy_kJ_per_mol": 19.9, "changing_bonds_ang": ["O–H 1.20", "O–H 1.22"]}, {"between": ["the products' complex", "intermediate 2"], "is_a_saddle": true, "energy_kJ_per_mol": 27.0, "changing_bonds_ang": ["O–Hf 3.18"]}, {"between": ["the reactants' complex", "an intermediate with the bond whole, and a new group other than water on the metal"], "is_a_saddle": true, "energy_kJ_per_mol": 36.5, "changing_bonds_ang": ["Hf–O 3.30", "O–H 1.03", "O–H 1.54"]}, {"between": ["the reactants' complex", "intermediate 2"], "is_a_saddle": true, "energy_kJ_per_mol": 44.2, "changing_bonds_ang": ["O–H 1.23", "Hf–O 2.44", "O–H 1.21"]}]}, "starts_in_the_search": 7389, "series": ["M(OH)₃–OM(OH)₃, in which what changes is the element M", "Hf(OH)₃ bound to a metal through O, in which what changes is the group that leaves", "Hf(OH)₃–OHf(OH)₃ with each etchant"], "structures_ang": {"the separate cluster": ["O -1.800 1.002 2.934", "Hf -0.548 -0.175 1.911", "O -1.511 -1.560 0.855", "O 0.728 -0.978 3.224", "O 0.408 0.819 0.498", "Hf 0.603 0.547 -1.441", "O 2.437 0.015 -1.981", "O -0.698 -0.933 -1.832", "O 0.066 2.229 -2.377", "H -2.575 1.449 2.565", "H -1.360 -1.530 -0.115", "H 1.362 -1.684 3.034", "H 3.184 -0.222 -1.414", "H -0.691 -1.492 -2.621", "H 0.396 2.512 -3.241"], "the reactants' complex": ["O -1.554 1.186 -2.923", "Hf -1.726 0.243 -1.129", "O -3.708 -0.200 -1.360", "O -1.920 1.940 -0.005", "O 0.382 0.409 -0.512", "Hf 1.389 0.875 1.337", "O 0.092 -0.346 2.327", "O 2.513 1.365 2.890", "O 2.941 -0.080 0.355", "O 1.358 -2.625 -1.148", "O 2.234 -1.598 -1.671", "O 0.671 2.759 1.001", "O -1.986 -0.901 0.881", "O -0.954 -1.613 -1.813", "H -1.380 0.696 -3.738", "H -4.227 -0.678 -0.699", "H -1.127 2.356 0.387", "H 0.045 -0.374 3.293", "H 3.201 1.597 3.519", "H 3.782 -0.199 0.817", "H 2.577 -1.131 -0.847", "H 0.793 3.432 1.685", "H 0.440 -2.274 -1.410", "H -1.512 -2.156 -2.386", "H -2.053 -1.863 0.778", "H 0.942 -0.081 -1.139", "H -1.211 -0.738 1.509"], "saddle 1": ["O -1.129 0.584 -3.006", "Hf -1.807 0.145 -1.142", "O -3.583 -0.685 -1.743", "O -2.726 1.943 -0.773", "O 0.149 0.883 -0.377", "Hf 1.564 0.705 1.248", "O 0.143 -0.560 2.050", "O 1.373 2.605 1.863", "O 2.907 0.471 -0.314", "O 1.530 -2.344 -0.520", "O 2.188 -1.694 -1.632", "O 2.950 0.218 2.616", "O -2.198 -0.218 1.091", "O -0.974 -1.774 -0.934", "H -0.214 0.819 -3.211", "H -3.627 -1.619 -1.991", "H -3.150 2.234 0.044", "H 0.296 -0.999 2.898", "H 0.713 3.194 1.469", "H 3.841 0.395 -0.069", "H 2.503 -0.841 -1.202", "H 3.622 -0.451 2.789", "H 0.553 -2.114 -0.674", "H -1.503 -2.490 -0.558", "H -1.311 -0.390 1.566", "H 0.517 1.475 -1.051", "H -2.626 0.511 1.565"], "intermediate 1": ["O -2.175 2.099 -1.939", "Hf -1.846 0.247 -1.151", "O -2.730 -0.741 -2.711", "O -3.413 0.428 0.126", "O -0.391 0.978 0.315", "Hf 1.594 0.511 1.138", "O 0.705 0.252 3.014", "O 2.091 -0.050 -0.815", "O 3.409 -0.055 1.866", "O 0.784 -1.694 1.055", "O 0.273 -2.191 2.314", "O 2.014 2.492 1.134", "O -1.175 -1.650 -0.416", "O 0.092 0.222 -2.398", "H -1.659 2.562 -2.611", "H -2.666 -1.700 -2.818", "H -3.596 -0.195 0.842", "H 1.219 0.446 3.811", "H 2.568 -0.875 -0.981", "H 4.210 -0.152 1.333", "H 0.325 -1.342 2.851", "H 1.395 3.152 0.794", "H 0.927 0.088 -1.822", "H 0.120 -0.452 -3.093", "H -1.244 -2.437 -0.973", "H -0.747 1.775 0.738", "H -0.084 -1.718 0.397"], "saddle 2": ["O -1.425 0.400 -3.182", "Hf -1.831 0.041 -1.229", "O -3.508 -1.067 -1.554", "O -2.778 1.817 -0.895", "O 0.004 0.946 -0.440", "Hf 1.595 0.545 1.022", "O 0.101 -0.369 2.175", "O 3.041 0.085 2.381", "O 1.435 2.484 1.612", "O 1.527 -1.559 0.074", "O 2.533 -1.805 -0.941", "O 3.015 0.704 -0.510", "O -2.160 -0.481 0.993", "O -0.564 -1.709 -1.114", "H -0.930 -0.218 -3.737", "H -4.003 -1.522 -0.861", "H -2.414 2.556 -0.391", "H 0.289 -1.188 2.654", "H 2.880 -0.115 3.312", "H 0.808 3.100 1.210", "H 2.933 -0.886 -0.998", "H 3.915 0.988 -0.296", "H 0.516 -1.674 -0.500", "H -0.983 -2.574 -1.002", "H -1.281 -0.447 1.523", "H 0.074 1.858 -0.763", "H -2.789 0.091 1.457"], "intermediate 2": ["O -0.280 -3.079 1.463", "Hf -0.766 -2.035 -0.226", "O -2.751 -2.195 0.183", "O -0.477 -3.648 -1.458", "O -0.623 -0.068 0.709", "Hf 0.205 1.928 0.256", "O 2.016 0.847 -0.132", "O 1.184 3.693 -0.107", "O -1.137 2.794 1.583", "O -0.181 1.449 -1.868", "O -1.273 2.193 -1.207", "O 1.462 -1.591 -0.466", "O -1.032 -0.853 -2.002", "O 1.170 1.795 2.386", "H 0.597 -3.372 1.741", "H -3.429 -1.699 -0.296", "H -0.451 -3.562 -2.420", "H 2.741 0.935 0.502", "H 1.576 0.949 2.636", "H -1.974 3.103 1.209", "H 0.522 2.001 3.080", "H -1.313 0.022 1.383", "H 1.741 -0.595 -0.340", "H 1.856 -1.893 -1.298", "H -0.902 -1.253 -2.872", "H -0.563 0.437 -1.973", "H 2.082 3.696 -0.465"], "saddle 3": ["O -0.294 -3.090 1.475", "Hf -0.762 -2.038 -0.206", "O -2.752 -2.183 0.170", "O -0.479 -3.622 -1.470", "O -0.620 -0.072 0.717", "Hf 0.199 1.927 0.240", "O 2.015 0.845 -0.149", "O 1.180 3.696 -0.109", "O -1.139 2.790 1.579", "O -0.188 1.440 -1.854", "O -1.286 2.192 -1.208", "O 1.459 -1.591 -0.454", "O -1.023 -0.825 -1.993", "O 1.178 1.794 2.373", "H 0.580 -3.396 1.750", "H -3.424 -1.673 -0.301", "H -0.425 -3.530 -2.430", "H 2.738 0.936 0.487", "H 1.579 0.946 2.623", "H -1.983 3.086 1.212", "H 0.529 2.001 3.067", "H -1.300 0.020 1.401", "H 1.739 -0.592 -0.343", "H 1.860 -1.910 -1.277", "H -0.868 -1.214 -2.865", "H -0.589 0.364 -1.963", "H 2.075 3.699 -0.473"], "intermediate 3": ["O 1.232 3.060 0.204", "Hf 0.782 1.649 -1.196", "O 2.148 0.144 -0.607", "O 2.097 2.251 -2.647", "O -0.492 0.735 0.349", "Hf -1.110 -1.255 0.990", "O -2.897 -0.603 1.797", "O -1.111 -3.085 1.911", "O 1.180 -1.420 1.145", "O -0.760 -1.975 -0.957", "O -2.206 -1.712 -0.701", "O -0.764 2.679 -2.063", "O 0.002 -0.091 -2.486", "O -0.514 -0.335 3.098", "H 1.760 3.838 -0.021", "H 2.666 -0.322 -1.278", "H 3.010 1.934 -2.658", "H -3.682 -0.630 1.234", "H 0.335 -0.653 3.443", "H 1.634 -0.827 0.431", "H -1.160 -0.468 3.811", "H -0.942 1.418 0.868", "H -1.365 2.364 -2.750", "H 1.523 -2.317 1.022", "H -0.731 0.124 -3.081", "H -0.317 -0.881 -1.902", "H -0.317 -3.621 2.042"], "saddle 4": ["O 2.354 1.994 -1.784", "Hf 0.411 1.755 -1.231", "O 0.097 3.724 -0.808", "O -0.493 1.794 -3.045", "O 0.547 -0.346 -1.209", "Hf -0.249 -2.054 1.273", "O 0.581 -0.476 2.360", "O -0.739 -2.555 -0.939", "O -1.969 -0.853 1.030", "O -1.155 -3.823 1.785", "O -0.592 -3.109 2.987", "O 1.627 -2.586 0.634", "O 1.134 1.625 0.962", "O -1.539 1.332 -0.177", "H 2.934 1.251 -1.999", "H 0.079 4.180 0.043", "H -1.050 2.520 -3.359", "H 1.407 -0.721 -0.966", "H -1.683 -2.538 -1.163", "H -2.728 -1.261 0.589", "H -0.341 -1.697 -1.303", "H -1.936 2.051 0.337", "H 1.794 -3.045 -0.200", "H -1.725 0.447 0.327", "H 0.926 0.799 1.525", "H 0.233 -0.236 3.230", "H 2.071 1.829 1.101"], "the products' complex": ["O -0.325 -1.936 -0.293", "Hf -1.194 -1.384 1.752", "O -1.991 0.148 0.542", "O -2.690 -2.727 1.486", "O 0.560 0.070 1.837", "Hf 1.228 1.401 -1.808", "O 0.593 2.555 -3.388", "O -1.010 1.108 -1.584", "O 0.939 2.000 0.186", "O 1.366 -0.434 -2.751", "O 1.607 -0.608 -1.279", "O 3.136 2.073 -1.876", "O -1.879 -0.652 3.514", "O 0.141 -2.729 2.520", "H -0.093 -2.870 -0.399", "H -2.466 0.855 1.001", "H -3.509 -2.521 1.017", "H 0.713 0.846 1.184", "H -1.417 0.707 -0.720", "H 3.551 2.563 -2.599", "H -1.489 0.725 -2.334", "H 0.954 -3.046 2.106", "H 1.431 -0.291 2.061", "H 1.590 2.617 0.551", "H -1.419 0.032 4.019", "H 1.223 2.891 -4.041", "H 0.450 -1.392 -0.704"], "saddle 5": ["O -3.400 -1.584 0.451", "Hf -1.788 -0.710 -0.461", "O -0.497 -2.038 0.913", "O -1.461 -2.131 -1.875", "O -0.011 0.358 -0.696", "Hf 1.684 0.909 0.460", "O 1.906 -1.152 0.730", "O 3.299 1.205 1.675", "O 0.349 1.789 1.761", "O 2.341 2.320 -0.928", "O 2.755 1.028 -1.529", "O -2.879 0.508 -1.662", "O -1.926 0.653 1.370", "O 0.817 0.558 -2.972", "H -3.763 -1.402 1.327", "H 2.614 -1.472 1.306", "H -0.930 -2.920 -1.699", "H 0.485 -1.762 0.918", "H 1.987 0.851 -2.278", "H 0.627 2.082 2.640", "H 3.639 0.638 2.379", "H 0.288 0.451 -1.825", "H 0.480 1.368 -3.382", "H -2.456 1.129 -2.270", "H -2.320 0.303 2.183", "H -1.065 1.129 1.626", "H -0.776 -2.109 1.838"]}, "run_times": ["search by a learned potential (OrbMol-v2) plus a model of solvation (27 atoms): 530 s on 32 vCPUs (AMD EPYC).", "convergence of saddles, with the descents to their ends, by B3LYP-D4 in C-PCM water, in PySCF, 12 runs (27 atoms): 428 to 1,588 s each on 16 vCPUs (AMD EPYC, Intel Xeon).", "relaxation of the lowest candidates by B3LYP-D4 in C-PCM water, in PySCF, 12 runs (27 atoms): 73 to 894 s each on 16 vCPUs (AMD EPYC, Intel Xeon).", "search by a learned potential (OrbMol-v2) plus a model of solvation, 5 runs (12 to 27 atoms): 128 to 1,793 s each on 16 vCPUs (AMD EPYC, Intel Xeon).", "vibrations by B3LYP-D4 in C-PCM water, in PySCF, 11 runs (27 atoms): 793 to 1,329 s each on 32 vCPUs (AMD EPYC, Intel Xeon).", "def2-TZVPD single points in PySCF, in four functionals in SMD water, and in ωB97M-V also in C-PCM and a vacuum, 16 runs (27 atoms): 771 to 1,335 s each on 8 vCPUs (AMD EPYC, Intel Xeon).", "relaxation of the lowest candidates by B3LYP-D4 in C-PCM water, in PySCF (15 atoms): 427 s on 8 vCPUs (AMD EPYC).", "vibrations by B3LYP-D4 in C-PCM water, in PySCF (15 atoms): 311 s on 16 vCPUs (AMD EPYC).", "relaxation of the lowest candidates by B3LYP-D4 in C-PCM water, in PySCF, 5 runs (4 to 12 atoms): 19 to 189 s each on 4 vCPUs (AMD EPYC).", "vibrations by B3LYP-D4 in C-PCM water, in PySCF, 5 runs (4 to 12 atoms): 13 to 196 s each on 4 vCPUs (AMD EPYC).", "search by a learned potential (OrbMol-v2) plus a model of solvation, with no result as it stopped with an error: 42 s on 16 vCPUs (Intel Xeon).", "def2-TZVPD single points in PySCF, in four functionals in SMD water, and in ωB97M-V also in C-PCM and a vacuum, 6 runs (4 to 15 atoms): 22 to 422 s each on 4 vCPUs (AMD EPYC, Intel Xeon).", "search by a learned potential (OrbMol-v2) plus a model of solvation, 3 runs (4 to 10 atoms): 60 to 349 s each on 4 vCPUs (AMD EPYC)."]}